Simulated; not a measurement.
{"formula": "BaPb2O2Te", "space_group": "P2_1/m", "property": "relaxed structure and formation energy", "method": {"name": "r²SCAN+rVV10", "program": "dft"}, "notes": ["A learned potential took the relaxation's first steps, and DFT finished it. No distortion of lower symmetry was looked for, except any that an order of spins or orbitals brings, so the crystal may be unstable against one.", "The values with spin–orbit coupling rest on a further run, with no atom moved. All the others leave it out. In our tests on four compounds of Pb, formation energies lay 0.12 eV per atom below measured enthalpies on average without the coupling, and 0.03 below with it.", "The hull is built from a list of measured and predicted phases of these elements, in the same method. Most of those were relaxed by a learned potential and then loosely by DFT, which in a few left the potential's cell as it was.", "Without spin–orbit coupling, which lowers free atoms of Tl, Pb, Bi and Po, the cohesive energy is too high.", "A label such as Pb1 counts that element's sites, in the structure's order.", "The formation energy is relative to bcc Ba, fcc Pb, O₂ molecules and trigonal Te.", "Our list of phases has no other structure of this formula, so none was compared.", "Without spin–orbit coupling, the gap in r²SCAN+rVV10 of a compound of Pb, Bi or Po can be far wider than the real one, as it is in PbTe and Bi₂Te₃.", "With spin–orbit coupling a gap in r²SCAN+rVV10 is usually too narrow, so it needn't be nearer the real one than the gap without."], "structure": {"cell": {"a": 7.208, "b": 6.157, "c": 7.301, "beta": 103.8}, "sites": [["Ba", "2e", 0.1696, 0.25, 0.435], ["Pb", "2e", 0.0929, 0.25, 0.9129], ["Pb", "2e", 0.6395, 0.25, 0.1919], ["O", "4f", 0.1306, 0.5039, 0.7144], ["Te", "2e", 0.6552, 0.25, 0.7606]], "relaxed_in": "r²SCAN+rVV10", "before_relaxation": {"source": "a calculated one from the Alexandria database", "space_group": "P2_1/m", "cell": {"a": 7.476, "b": 6.224, "c": 7.593, "beta": 105.4}, "sites": [["Ba", "2e", 0.1673, 0.25, 0.4396], ["Pb", "2e", 0.0914, 0.25, 0.9077], ["Pb", "2e", 0.6466, 0.25, 0.1824], ["O", "4f", 0.1287, 0.5029, 0.7128], ["Te", "2e", 0.659, 0.25, 0.7645]]}}, "values": {"formation_energy_eV_per_atom": -1.623, "energy_above_hull_meV_per_atom": 0, "cohesive_energy_eV_per_atom": 4.39, "band_gap_eV": 1.83, "gap_is_direct": false, "least_direct_gap_eV": 1.97, "density_g_per_cm3": 7.51, "volume_Å3_per_atom": 26.22, "magnetic_order": "none", "formation_energy_with_spin_orbit_eV_per_atom": -1.558, "band_gap_with_spin_orbit_eV": 1.63, "least_direct_gap_with_spin_orbit_eV": 1.79, "dimensions_of_bonding": 3, "is_polar": false, "nearest_neighbours_Å": {"Pb–O": 2.19, "Ba–O": 2.64, "Pb–Te": 3.08}, "neighbours": {"Ba": "4 O (2 at 2.64 and 2 at 2.65 Å), 3 Pb (1 at 3.66, 1 at 3.72 and 1 at 3.81 Å) and 3 Te (1 at 3.73 and 2 at 3.74 Å)", "Pb1": "2 O at 2.19 Å (91° apart) and 1 Te at 3.08 Å [PbO₂Te trigonal pyramid]", "Pb2": "2 O at 2.23 Å (86° apart) and 1 Te at 3.18 Å [PbO₂Te trigonal pyramid; 2 more Te at 3.80 Å]", "O": "2 Pb at 2.19 and 2.23 Å (119° apart) and 2 Ba at 2.64 and 2.65 Å", "Te": "2 Pb at 3.08 and 3.18 Å (85° apart) and 3 Ba (1 at 3.73 and 2 at 3.74 Å)"}, "shortest_distances_of_other_pairs_Å": {"Pb–Pb": 3.7}, "lowest_mixture_of_other_formulas": [{"formula": "BaPb3O4", "space_group": "P-62c", "share_of_atoms": 0.444, "formation_energy_eV_per_atom": -1.717, "structure_is_from": "the Materials Project"}, {"formula": "BaPbOTe", "space_group": "Pnma", "share_of_atoms": 0.444, "formation_energy_eV_per_atom": -1.773, "structure_is_from": "OQMD"}, {"formula": "PbTe", "space_group": "Fm-3m", "share_of_atoms": 0.111, "formation_energy_eV_per_atom": -0.489, "structure_is_from": "the Materials Project"}], "energy_above_that_mixture_meV_per_atom": -17}, "notes_on_the_results": {"notes": ["Through its 4 O and 3 Te, Ba shares edges with 4 Ba and 4 Pb, and corners with 2 Ba and 6 Pb. Through its 2 O and 1 Te, Pb1 shares edges with 3 Ba, and corners with 1 Ba and 3 Pb (Pb–O/Te–Pb 85 to 119°). Through its 2 O and 1 Te, Pb2 shares an edge with 1 Ba, and corners with 5 Ba and 3 Pb (Pb–O/Te–Pb 85 to 119°).", "No moments survive from a start with parallel spins.", "The band gap is indirect, from a point near k = (0.05, 0.44, −0.35) to a point near k = (0.28, 0.2, −0.52). The least direct gap lies at a point near k = (0.35, 0.19, −0.5). Here k is in the reciprocal axes of the conventional cell."], "on_the_method": {"known_error": "On compounds with a large volume per atom in our tests, it missed measured formation enthalpies by 0.06 eV per atom and volumes by 1.7% on average. Its competing phases and elements may have used any of our builds. Put on one zero, their energies agreed within 0.13 meV per atom in nine of ten, but about one magnetic run in fifty ended in another state."}}, "run_times": {"relaxation_and_ground_state": ["The learned potential PET-MAD, first guess at the structure, which DFT may not use (12 atoms): 10 s on 4 vCPUs (AMD EPYC).", "r²SCAN+rVV10 single point, 2 runs (12 atoms): 8 s (24 k-points) and 26 s (30 k-points, spin-polarised) on 4 vCPUs (Intel Xeon).", "r²SCAN+rVV10 single point (12 atoms, 120 k-points): 13 s on 16 vCPUs (Intel Xeon).", "r²SCAN+rVV10 relaxation (12 atoms, 30 k-points, 7 steps): 8 s on 16 vCPUs (AMD EPYC).", "r²SCAN+rVV10 single point with band energies, 4 runs (12 atoms, 36 k-points): from 7 s (bands at 51 k-points) to 12 s (bands at 68 k-points) on 16 vCPUs, summing to 35 s.", "r²SCAN+rVV10+SOC single point with band energies, 2 runs (12 atoms, 24 k-points): 11 s (bands at 17 k-points) and 19 s (with a search for the band edges over many further k-points) on 16 vCPUs (AMD EPYC).", "Together these used 26 vCPU-minutes."]}}